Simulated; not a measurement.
{"formula": "K2RuBr2F4", "space_group": "C2/m", "property": "effective masses", "method": {"name": "r²SCAN without spin–orbit coupling or phonons, as the bare bands' conductivity masses, averaged over each edge's carriers at 300 K", "program": "The DFT code and BoltzTraP2 26.3.1"}, "notes": ["A carrier's mass is the harmonic mean over directions.", "The distance to the next band is the least at one k-point, among the states within 0.1 eV of the edge.", "A density-of-states mass is that of one band with both spins which would hold as many carriers.", "The moments are held in their order, which a real crystal may have lost at 300 K. Another order, even of nearly the same energy, can halve or double a heavy mass.", "Coordinates of k are in the reciprocal axes of the conventional cell.", "The remaining notes are on the crystal's structure and ground state.", "r²SCAN can choose the wrong magnetic order, or give one to a crystal that really has none."], "caution": "Some of these results are doubtful; see the notes after them.", "values": {"electron_mass_mₑ": 14, "electron_masses_by_direction_mₑ": {"at 20° from the normal to the ab plane": 8.0, "along b": 16, "along [10−1]": 41}, "electron_density_of_states_mass_mₑ": 6.5, "effective_density_of_conduction_states_at_300_K_per_cm3": 4.2e+20, "conduction_bottom_at": "Γ", "distance_to_the_next_conduction_band_of_its_spin_eV": 0.28, "distance_to_the_conduction_bottom_of_the_other_spin_eV": 1.06, "hole_mass_mₑ": 3.5, "hole_masses_by_direction_mₑ": {"at 15° from the normal to the ab plane": 1.9, "along b": 3.5, "at 15° from a": 16}, "hole_density_of_states_mass_mₑ": 2.5, "effective_density_of_valence_states_at_300_K_per_cm3": 1e+20, "valence_top_at": "zone-boundary point k = (1, 0, 0)", "distance_to_the_next_valence_band_of_its_spin_eV": 1.62, "distance_to_the_valence_top_of_the_other_spin_eV": 0.55}, "structure": {"cell": {"a": 10.687, "b": 6.451, "c": 7.172, "beta": 125.95}, "sites": [["K", "4i", 0.2581, 0, 0.8168], ["Ru", "2a", 0, 0, 0], ["Br", "4i", 0.2723, 0, 0.3514], ["F", "8j", 0.0568, 0.2079, 0.869]], "relaxed_in": "r²SCAN", "starting_structure": "a calculated one from the Alexandria database"}, "ground_state": {"method": "r²SCAN", "program": "dft", "energy_above_hull_meV_per_atom": 25, "magnetic_order": "ferromagnetic", "kind_of_order_is_decided_in_this_method": false}, "notes_on_the_results": {"notes": ["The gap of these bands, 0.42 eV, is well under HSE06's, 1.84, so their edges may be other states than the real ones, or have other shapes.", "The remaining notes are on the crystal's structure and ground state.", "The crystal's relaxation began in space group I4/mmm with 9 atoms in the primitive cell, and didn't keep that symmetry.", "The magnetic order is undecided, since the lowest states are too close to rank with confidence.", "The gap depends on the order: in r²SCAN and on the same k-points, another state, with opposed spins and no net moment, has a gap that is 0.05 eV wider.", "Without a U, the gap in r²SCAN of a compound with moments on an open d shell can be several times too narrow.", "The ground state leaves out spin–orbit coupling, which is strong on Ru, and can change or remove the moments, and with them the order and any gap."], "on_the_method": {"known_error": "We have no test on magnets or on bands as narrow as its electrons' and holes', whose masses depend strongly on the functional, and whose real carriers often hop as small polarons."}}, "run_times": {"this_property": ["r²SCAN single point with band energies, 4 runs (9 atoms, 192 k-points, spin-polarised): from 16 s (bands at 88 k-points) to 46 s (bands at 320 k-points) on 16 vCPUs (Intel Xeon), summing to 1.9 min.", "BoltzTraP2, band interpolation and Boltzmann transport (9 atoms, 3 bands, 343 irreducible k-points): 4 s on 4 vCPUs (Intel Xeon).", "Together these used 31 vCPU-minutes."]}}